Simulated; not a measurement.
{"formula": "Li3Cr2PaTe6", "space_group": "C2/m", "property": "plasma frequency and Fermi velocity", "method": {"name": "r²SCAN+rVV10", "program": "The DFT code and BoltzTraP2 26.3.1", "known_error": "In our tests on 28 metals, its plasma frequencies missed the measured ones by 13% in the median and were mostly too high, most of all in the magnets Fe and FeSn, at 1.7 and 2.6 times the measured."}, "notes": ["BoltzTraP2 interpolated the bands from 1550 irreducible k-points. The sums over the Fermi surface are at 300 K, without spin–orbit coupling. The plasma frequency is Drude's, unscreened. All electrons are taken to have one mean free path λ, which isn't calculated. Correlations that make electrons heavier are left out.", "In reality an actinide's 5f bands are much changed by spin–orbit coupling and by correlation, which are left out, so these figures are only a rough guide wherever those bands reach the Fermi level.", "These are the figures of the magnetic order that is given, and can change much with that order.", "The remaining notes are on the crystal's structure and ground state.", "Few compounds of Pa have been made, so a missing competing phase is likelier than usual.", "A partly filled 5f shell has several states in r²SCAN, and a calculation can end in one that is up to 0.1 eV per atom above the lowest, with another gap and another ranking of the magnetic orders. In our tests, r²SCAN's volumes for metals with moments on uranium, plutonium or americium ran from 6% too small to 15% too large.", "The ground state's moments on protactinium are the spins alone, without the orbital moments that spin–orbit coupling brings. The real moments on protactinium, and their order, may be quite different, and in many such metals they vanish.", "DFT can miss strong correlation in the 5f bands of protactinium, so the real states at the Fermi level may be quite different.", "r²SCAN+rVV10 can give a metal moments that are too large, or that the real one lacks, and can choose the wrong order.", "r²SCAN puts the magnetic metals Cr, Fe and Co too low in energy beside many of their compounds, so this crystal's energy above the hull may be too high."], "caution": "The crystal's structure or ground state is in some doubt; see the notes after the results.", "values": {"plasma_frequency_eV": 1.35, "rms_fermi_velocity_1e5_m_per_s": 2.49, "resistivity_times_mean_free_path_1e-16_ohm_m2": 72.6, "lowest_plasma_frequency_eV": 0.66, "highest_plasma_frequency_eV": 1.68, "resistivity_times_mean_free_path_along_best_axis_1e-16_ohm_m2": 48.9, "resistivity_times_mean_free_path_along_worst_axis_1e-16_ohm_m2": 262, "spin_polarisation_of_current_percent": 100}, "structure": {"cell": {"a": 7.132, "b": 12.335, "c": 7.309, "beta": 108.87}, "sites": [["Li", "2a", 0, 0, 0], ["Li", "4g", 0, 0.3395, 0], ["Cr", "4h", 0, 0.1674, 0.5], ["Pa", "2d", 0, 0.5, 0.5], ["Te", "4i", 0.2276, 0, 0.7413], ["Te", "8j", 0.2431, 0.1761, 0.2578]], "relaxed_in": "r²SCAN+rVV10", "starting_structure": "a calculated one from the Alexandria database"}, "ground_state": {"method": "r²SCAN+rVV10", "program": "dft", "energy_above_hull_meV_per_atom": 31, "magnetic_order": "ferromagnetic", "kind_of_order_is_decided_in_this_method": false}, "notes_on_the_results": {"notes": ["The plasma frequency is 1.68 eV at 2° from a, 1.47 along b and 0.66 at 2° from the normal to the ab plane, with a root mean square of 1.35.", "The resistivity times λ is 48.9 × 10⁻¹⁶ Ω m² along a, 58.6 along b and 262 normal to the ab plane, with a harmonic mean of 72.6.", "The mean plasma frequency is 1.35 eV for the majority spin and 0.00 eV for the minority spin, which add in squares. In these sums the two spins have 0.28 and 0.00 states per eV and atom. With one relaxation time, the current's spin polarisation is 100%, in favour of the majority spin.", "The remaining notes are on the crystal's structure and ground state.", "The magnetic order is undecided, since the lowest states are too close to rank with confidence."]}, "run_times": {"this_property": ["r²SCAN+rVV10 single point with band energies, 9 runs (12 atoms, 336 k-points, spin-polarised): from 44 s (bands at 84 k-points) to 2.4 min (bands at 517 k-points) on 16 vCPUs, summing to 15 min.", "BoltzTraP2, band interpolation and Boltzmann transport, 4 runs (12 atoms, 5 bands): from 4 s (84 irreducible k-points) to 11 s (1,550 irreducible k-points) on 4 vCPUs (AMD EPYC), summing to 24 s.", "Together these used 4.2 vCPU-hours."]}}